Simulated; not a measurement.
{"formula": "Y2FeSn6", "space_group": "Cmmm", "property": "magnetic moments under pressure", "method": {"name": "r²SCAN, from cells of slightly less and more volume with the shape and atoms relaxed, at 0 K", "program": "dft", "known_error": "In our tests of r²SCAN on three strongly magnetic metals, the net moment's fall with pressure was within 12% of the measured one in two of them, but three times too small in YFe₂, and in 29 crystals whose d ln m/d ln V was 1 or more, another meta-GGA found no magnetic order in half, and typically differed by a factor of two in the rest."}, "notes": ["The values leave out spin–orbit coupling.", "The remaining notes are on the crystal's structure and ground state.", "r²SCAN puts the magnetic metals Cr, Fe and Co too low in energy beside many of their compounds, so one that has been made can seem unstable, most of all where that element is among its competing phases. r²SCAN puts grey tin, the reference for Sn, about 0.1 eV per atom too far below white tin, the metal (against the real difference in Mehl et al., arXiv:2010.07168). So a metal's formation energy can be about 0.1 eV too high for each Sn atom, as our fit to measured intermetallics also finds, with a wide scatter. That changes its energy above the hull only where elemental Sn is a competing phase.", "r²SCAN can give a metal moments that are too large, or that the real one lacks, and can choose the wrong order."], "structure": {"cell": {"a": 4.352, "b": 23.124, "c": 4.439}, "sites": [["Y", "4i", 0, 0.1768, 0], ["Fe", "2c", 0.5, 0, 0.5], ["Sn", "4i", 0, 0.4303, 0], ["Sn", "4j", 0, 0.0709, 0.5], ["Sn", "4j", 0, 0.2929, 0.5]], "relaxed_in": "r²SCAN", "starting_structure": "a calculated one from the Open Quantum Materials Database"}, "values": {"log_moment_slope_with_log_volume": 0.77, "hydrostatic_bulk_modulus_GPa": 64.0}, "ground_state": {"method": "r²SCAN", "program": "dft", "energy_above_hull_meV_per_atom": 47, "magnetic_order": "antiferromagnetic"}, "notes_on_the_results": {"notes": ["With 2% less and more volume (steps of 0.02 in ln V), and the shape and atoms relaxed, in the same magnetic order, the pressure changes by +1.33 and −1.22 GPa, which is a bulk modulus of 64.0 GPa. Each 1% of volume changes a by 0.26%, b by 0.43% and c by 0.31%.", "The integral of the spin density's size, which is 0.33 μB per atom, changes by −1.53% when squeezed and by +1.55% when stretched, so d ln m/d ln V is 0.77."]}, "run_times": {"this_property": ["r²SCAN relaxation in a fixed cell, 7 runs (18 atoms, 240 k-points, spin-polarised): from 76 s (1 step) to 2.6 min (4 steps) on 16 vCPUs (Intel Xeon), summing to 15 min."]}}